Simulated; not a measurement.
{"series": "Ti(CH3CH(CH3)O)(CH3C(CH3)O)* → Ti(CH3CH(CH3)O)* + CH3C(CH3)O*, on the clean faces of conductors", "what_changes": "the face", "about": "These values are gathered from the members' own records, and the series may have further members that aren't given here. A pair of members is compared in the methods that have both. The methods disagree on it if two put it in opposite orders, each by more than any stated margin, and it's otherwise too close to tell if one is within that margin. Signs are counted likewise. A percentage is null where the mean size is within the margin. Agreement between methods doesn't show that they're right.", "quantities": [{"quantity": "the reaction's energy, in eV", "methods_and_checks": ["Plane-wave PAW DFT. rev-vdW-DF2 made the structures and vibrations, from starts that learned potentials proposed, and r²SCAN+rVV10, optB88-vdW and RPBE are single points on those structures. optB88-vdW is close kin to rev-vdW-DF2, so their agreement shows little, and RPBE has no dispersion, so it binds large fragments too weakly. A star marks what is adsorbed. Each fragment is alone in its cell on a clean face, where a film that grows is crowded and rough. Energies are electronic, with no zero-point energy unless they say so. Against 9 binding energies of H, O and small molecules on Ru, Rh and Ir, derived from measurements, the mean absolute error was 0.33 eV (29% of the mean size) in rev-vdW-DF2, 0.49 (43%) in r²SCAN+rVV10, 0.33 (29%) in optB88-vdW and 0.29 (25%) in RPBE. In rev-vdW-DF2, all of them were too strong. RPBE's error is mostly that of NH₃ and two alkanes, which it binds too weakly or not at all. In rev-vdW-DF2, 7 differences between them of over 0.2 eV (0.61 on average) were 25% off, and 100% had the right sign. So rev-vdW-DF2 missed our pass mark (0.2 eV and 25%, with differences under 50% off and 85% right in sign). Trends between faces are barely tested. No measured case had a halogen, a precursor or a large ligand, or was on Mo or a compound. In all 26 whole reactions that were checked against tabulated enthalpies (of metal halides, carbonyls and RuO₄), all four methods put the way from the gaseous precursor to the film too far uphill, by a mean 1.6 to 1.9 eV a molecule (47% to 57% of the mean size). Their spread doesn't show this error, and how it's shared among the steps is unknown."], "members": [{"member": "Al₃Ti(110)", "note": "Ti(CH3CH(CH3)O)(CH3C(CH3)O)* has a moment in r²SCAN+rVV10 that differs from rev-vdW-DF2's by over 2 μB, so that energy may include the slab's own magnetism. Ti(CH3CH(CH3)O)(CH3C(CH3)O)* had the program's warning on its electronic state: unconfirmed state.", "rev-vdW-DF2": 1.06, "r²SCAN+rVV10": 1.04, "optB88-vdW": 1.07, "RPBE": 0.85}, {"member": "C49-TiSi₂(021)", "note": "Ti(CH3CH(CH3)O)(CH3C(CH3)O)* moves an atom of the slab by 1.0 Å, so it doesn't simply lie on the face as that was cut. CH3C(CH3)O* moves an atom of the slab by 0.86 Å, so it doesn't simply lie on the face as that was cut.", "rev-vdW-DF2": 0.57, "r²SCAN+rVV10": 0.72, "optB88-vdW": 0.59, "RPBE": 0.38}, {"member": "C54-TiSi₂(111)", "rev-vdW-DF2": 0.13, "r²SCAN+rVV10": 0.12, "optB88-vdW": 0.14, "RPBE": 0.18}, {"member": "C54-TiSi₂(131)", "rev-vdW-DF2": 1.02, "r²SCAN+rVV10": 1.15, "optB88-vdW": 1.05, "RPBE": 1.08}, {"member": "TiN(100)", "rev-vdW-DF2": 2.06, "r²SCAN+rVV10": 1.93, "optB88-vdW": 2.03, "RPBE": 1.75}, {"member": "Ti₅Si₃(0001)", "note": "Ti(CH3CH(CH3)O)(CH3C(CH3)O)* has no spin in r²SCAN+rVV10, which would make the slab a stronger magnet. Its energy includes rev-vdW-DF2's change with spin less the clean slab's, of -0.03 eV. Ti(CH3CH(CH3)O)(CH3C(CH3)O)* had the program's warning on its electronic state: unconfirmed state. Ti(CH3CH(CH3)O)* has no spin in r²SCAN+rVV10, which would make the slab a stronger magnet. Its energy includes rev-vdW-DF2's change with spin less the clean slab's, of -0.05 eV. Ti(CH3CH(CH3)O)* had the program's warning on its electronic state: unconfirmed state. CH3C(CH3)O* has no spin in r²SCAN+rVV10, which would make the slab a stronger magnet. Its energy includes rev-vdW-DF2's change with spin less the clean slab's, of -0.03 eV. CH3C(CH3)O* had the program's warning on its electronic state: unconfirmed state.", "rev-vdW-DF2": 0.14, "r²SCAN+rVV10": 0.21, "optB88-vdW": 0.12, "RPBE": -0.05}, {"member": "γ-TiAl(110)", "note": "Ti(CH3CH(CH3)O)(CH3C(CH3)O)* has a moment, but r²SCAN+rVV10 would make the whole slab a magnet. So that method ran without spin, and its energy includes rev-vdW-DF2's change with spin, of -0.00 eV. Ti(CH3CH(CH3)O)(CH3C(CH3)O)* has a moment in RPBE that differs from rev-vdW-DF2's by over 2 μB, so that energy may include the slab's own magnetism. Ti(CH3CH(CH3)O)* has a moment, but r²SCAN+rVV10 would make the whole slab a magnet. So that method ran without spin, and its energy includes rev-vdW-DF2's change with spin, of -0.02 eV.", "rev-vdW-DF2": 0.66, "r²SCAN+rVV10": 0.84, "optB88-vdW": 0.59, "RPBE": 0.86}], "agreement": {"margin": 0.05, "all methods but RPBE": {"on_each_member's_sign": {"agree": 7, "disagree": 0}, "on_each_pair's_order": {"agree": 18, "disagree": 0, "too_close_to_tell": 3}}, "all methods": {"on_each_member's_sign": {"agree": 6, "disagree": 0, "too_close_to_tell": 1}, "on_each_pair's_order": {"agree": 17, "disagree": 1, "too_close_to_tell": 3}}, "r²SCAN+rVV10 against rev-vdW-DF2": {"on_each_member's_sign": {"agree": 7, "disagree": 0}, "on_each_pair's_order": {"agree": 19, "disagree": 0, "too_close_to_tell": 2}, "mean_difference": 0.0529, "mean_absolute_difference_as_percent_of_the_mean_size": 12.2, "mean_absolute_difference_in_changes_between_members_as_percent_of_their_mean_size": 17.5}, "optB88-vdW against rev-vdW-DF2": {"on_each_member's_sign": {"agree": 7, "disagree": 0}, "on_each_pair's_order": {"agree": 18, "disagree": 0, "too_close_to_tell": 3}, "mean_difference": -0.00714, "mean_absolute_difference_as_percent_of_the_mean_size": 3.4, "mean_absolute_difference_in_changes_between_members_as_percent_of_their_mean_size": 5.3}, "RPBE against rev-vdW-DF2": {"on_each_member's_sign": {"agree": 6, "disagree": 0, "too_close_to_tell": 1}, "on_each_pair's_order": {"agree": 18, "disagree": 0, "too_close_to_tell": 3}, "mean_difference": -0.0843, "mean_absolute_difference_as_percent_of_the_mean_size": 21.5, "mean_absolute_difference_in_changes_between_members_as_percent_of_their_mean_size": 28.6}}}, {"quantity": "the barrier, as the rise from the reactants to the highest of them, the top and the products, in eV", "methods_and_checks": ["Plane-wave PAW DFT. rev-vdW-DF2 made the structures and vibrations, from starts that learned potentials proposed, and r²SCAN+rVV10, optB88-vdW and RPBE are single points on those structures. optB88-vdW is close kin to rev-vdW-DF2, so their agreement shows little, and RPBE has no dispersion, so it binds large fragments too weakly. A star marks what is adsorbed. Each fragment is alone in its cell on a clean face, where a film that grows is crowded and rough. Energies are electronic, with no zero-point energy unless they say so. Against 15 barriers of small molecules on Ru, Rh, Ir and NiAl, derived from measurements (three are those of functionals that match molecular beams, one of them RPBE), the mean absolute error was 0.41 eV (46% of the mean size) in rev-vdW-DF2, 0.50 (55%) in r²SCAN+rVV10, 0.35 (39%) in optB88-vdW and 0.16 (18%) in RPBE. On average rev-vdW-DF2 put the 7 from the gas 0.56 eV (77%) too low, the 5 splittings on the surface 0.29 eV (31%) too low and the 3 recombinations 0.28 eV (22%) too high. In rev-vdW-DF2, 29 differences between them of over 0.2 eV (0.87 on average) were 58% off, and 86% had the right sign. So rev-vdW-DF2 missed our pass mark (0.2 eV and 25%, with differences under 50% off and 85% right in sign). RPBE met it. Trends between faces are barely tested. No measured case had a halogen, a precursor or a large ligand, or was on Mo or a silicide. In all 26 whole reactions that were checked against tabulated enthalpies (of metal halides, carbonyls and RuO₄), all four methods put the way from the gaseous precursor to the film too far uphill, by a mean 1.6 to 1.9 eV a molecule (47% to 57% of the mean size). Their spread doesn't show this error, and how it's shared among the steps is unknown."], "members": [{"member": "Al₃Ti(110)", "note": "Ti(CH3CH(CH3)O)(CH3C(CH3)O)* has a moment in r²SCAN+rVV10 that differs from rev-vdW-DF2's by over 2 μB, so that energy may include the slab's own magnetism. Ti(CH3CH(CH3)O)(CH3C(CH3)O)* had the program's warning on its electronic state: unconfirmed state. On a rigid slab the saddle has no imaginary mode, so its lowest one is left out of the rates.", "rev-vdW-DF2": 1.35, "r²SCAN+rVV10": 1.37, "optB88-vdW": 1.34, "RPBE": 1.27}, {"member": "C49-TiSi₂(021)", "note": "Ti(CH3CH(CH3)O)(CH3C(CH3)O)* moves an atom of the slab by 1.0 Å, so it doesn't simply lie on the face as that was cut. CH3C(CH3)O* moves an atom of the slab by 0.86 Å, so it doesn't simply lie on the face as that was cut. The top moves an atom of the slab by 0.81 Å, so it doesn't simply lie on the face as that was cut.", "rev-vdW-DF2": 1.06, "r²SCAN+rVV10": 1.2, "optB88-vdW": 1.06, "RPBE": 0.97}, {"member": "C54-TiSi₂(111)", "rev-vdW-DF2": 0.85, "r²SCAN+rVV10": 0.87, "optB88-vdW": 0.83, "RPBE": 0.79}, {"member": "C54-TiSi₂(131)", "note": "On a rigid slab the saddle has no imaginary mode, so its lowest one is left out of the rates. ", "rev-vdW-DF2": 1.92, "r²SCAN+rVV10": 2.02, "optB88-vdW": 1.87, "RPBE": 1.78}, {"member": "TiN(100)", "rev-vdW-DF2": 2.58, "r²SCAN+rVV10": 2.74, "optB88-vdW": 2.6, "RPBE": 1.81}, {"member": "Ti₅Si₃(0001)", "note": "Ti(CH3CH(CH3)O)(CH3C(CH3)O)* has no spin in r²SCAN+rVV10, which would make the slab a stronger magnet. Its energy includes rev-vdW-DF2's change with spin less the clean slab's, of -0.03 eV. Ti(CH3CH(CH3)O)(CH3C(CH3)O)* had the program's warning on its electronic state: unconfirmed state. Ti(CH3CH(CH3)O)* has no spin in r²SCAN+rVV10, which would make the slab a stronger magnet. Its energy includes rev-vdW-DF2's change with spin less the clean slab's, of -0.05 eV. Ti(CH3CH(CH3)O)* had the program's warning on its electronic state: unconfirmed state. CH3C(CH3)O* has no spin in r²SCAN+rVV10, which would make the slab a stronger magnet. Its energy includes rev-vdW-DF2's change with spin less the clean slab's, of -0.03 eV. CH3C(CH3)O* had the program's warning on its electronic state: unconfirmed state. On a rigid slab the saddle has no imaginary mode, so its lowest one is left out of the rates. The top has no spin in r²SCAN+rVV10, which would make the slab a stronger magnet. Its energy includes rev-vdW-DF2's change with spin less the clean slab's, of -0.03 eV. The top had the program's warning on its electronic state: changed order, unconfirmed state.", "r²SCAN+rVV10": 0.54, "optB88-vdW": 0.52, "RPBE": 0.52}, {"member": "γ-TiAl(110)", "note": "Ti(CH3CH(CH3)O)(CH3C(CH3)O)* has a moment, but r²SCAN+rVV10 would make the whole slab a magnet. So that method ran without spin, and its energy includes rev-vdW-DF2's change with spin, of -0.00 eV. Ti(CH3CH(CH3)O)(CH3C(CH3)O)* has a moment in RPBE that differs from rev-vdW-DF2's by over 2 μB, so that energy may include the slab's own magnetism. Ti(CH3CH(CH3)O)* has a moment, but r²SCAN+rVV10 would make the whole slab a magnet. So that method ran without spin, and its energy includes rev-vdW-DF2's change with spin, of -0.02 eV. The top has a moment, but r²SCAN+rVV10 would make the whole slab a magnet. So that method ran without spin, and its energy includes rev-vdW-DF2's change with spin, of -0.01 eV.", "rev-vdW-DF2": 1.6, "r²SCAN+rVV10": 1.83, "optB88-vdW": 1.55, "RPBE": 1.78}]}]}